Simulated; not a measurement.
{"formula": "CdGa4As4S", "space_group": "R3m", "property": "spontaneous polarisation and its reversal", "method": {"name": "r²SCAN, with a search for a non-polar structure from which the Berry phase could be followed, at 0 K", "program": "The DFT code, with our own scripts for that search", "known_error": "The error of these figures isn't known, since our tests against measurement counted no such run."}, "notes": ["References were sought only in the crystal's primitive cell. An antipolar order that needs a larger cell wasn't tried, and could lie far lower, even below the crystal.", "The search can miss a real ferroelectric, as in our tests it did NaNO₂, which reverses by turning its groups."], "caution": "Some of these results are doubtful; see the notes after them.", "structure": {"cell": {"a": 4.02, "c": 49.762}, "sites": [["Cd", "3a", 0, 0, 0], ["Ga", "3a", 0, 0, 0.1997], ["Ga", "3a", 0, 0, 0.4016], ["Ga", "3a", 0, 0, 0.5984], ["Ga", "3a", 0, 0, 0.8006], ["As", "3a", 0, 0, 0.0521], ["As", "3a", 0, 0, 0.2492], ["As", "3a", 0, 0, 0.4512], ["As", "3a", 0, 0, 0.8502], ["S", "3a", 0, 0, 0.6447]], "relaxed_in": "r²SCAN", "starting_structure": "a calculated one from the Materials Project"}, "values": {"spontaneous_polarisation_μC_per_cm2": null, "switching_barrier_upper_bound_meV_per_atom": null, "polar_well_depth_upper_bound_meV_per_atom": null, "ideal_switching_field_upper_bound_MV_per_cm": null}, "ground_state": {"method": "r²SCAN", "program": "dft", "energy_above_hull_meV_per_atom": 7, "magnetic_order": "none"}, "notes_on_the_results": {"notes": ["This run failed a check, so its figures are only in these notes, as calculated, and aren't given as values. The non-polar structure that was found is so distant that, without a firm path to it, it says little of the polar well.", "No polarisation or barrier is given. The reference is a non-polar structure halfway to the reversed crystal, but it has no gap, or one under 0.15 eV, in r²SCAN (whose gaps are usually too narrow). Each atom is taken straight to a nearby place of its kind in the reversed copy, so routes on which a group turns far, and most on which layers slide, aren't tried.", "Relaxed with its symmetry held, the reference has space group C2/m, and came out 310 meV per atom above the crystal.", "With its own axes and origin, it has a = 6.478 Å, b = 4.84 Å, c = 14.218 Å and beta = 91.93°, with Cd at 2a (0, 0, 0), Ga at 4i (0.106, 0, 0.3797), Ga at 4i (0.4744, 0, 0.1782), As at 4i (0.0962, 0, 0.2023), As at 4i (0.4843, 0, 0.4146) and S at 2b (0, 0.5, 0).", "The reference lies so high that it says little of how firmly the crystal is polar, and no depth is given for the polar well.", "The search found only far references, which take a large shear, or a shift of over 1.2 Å for some atom or 0.56 Å as a root mean square. A real crystal may well not switch by so long a route.", "The remaining notes are on the crystal's structure and ground state.", "At its size, the gap in r²SCAN is typically 20 to 40% too narrow, by our tests, and can be under half the real one."]}, "run_times": {"this_property": ["r²SCAN relaxation, 4 runs (10 atoms): from 26 s (400 k-points, 5 steps) to 47 s (162 k-points, 22 steps) on 16 vCPUs (AMD EPYC), summing to 2.2 min.", "r²SCAN single point (10 atoms, 400 k-points): 14 s on 16 vCPUs (AMD EPYC).", "Together these used 40 vCPU-minutes."]}}